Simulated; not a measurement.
{"formula": "Y3Se4", "space_group": "C2/m", "property": "surface energy and work function", "of": {"face": "(1 0 0)", "termination": "half a plane of Y, with 2 Se at 1.65 Å beneath it as cut"}, "method": {"name": "r²SCAN+rVV10 on a slab", "program": "dft", "known_error": "In our r²SCAN tests, work functions were 0.2 eV too low on average and up to 0.7 (37 faces of 16 crystals), and five elements' mean surface energies within 21% of measurement; compounds' are untested."}, "notes": ["The surface stress is rough: in our test on one face of a metal, it went from 0.8 to 1.9 N/m with the mesh and the thickness.", "The cut leaves half of one plane on each side, and a face that ends in a whole plane can have very different values.", "The cut breaks 10.5 Y–Se (2.82 to 2.87 Å) bonds per nm², for the two new faces together.", "The slab is bare and stoichiometric. A learned potential (PET-OMat) chose its cut and starting positions, from which r²SCAN+rVV10 relaxed it. A reconstruction may have been missed, and no other thickness was tried."], "caution": "The crystal's structure or ground state is in some doubt; see the notes after the results.", "structure": {"cell": {"a": 13.394, "b": 4.062, "c": 7.047, "beta": 101.04}, "sites": [["Y", "2a", 0, 0, 0], ["Y", "4i", 0.2457, 0, 0.7428], ["Se", "4i", 0.127, 0, 0.3686], ["Se", "4i", 0.3758, 0, 0.1244]], "relaxed_in": "r²SCAN+rVV10", "starting_structure": "a guess, made by putting other elements into another crystal's structure, and relaxing or resizing it with learned potentials", "slab": {"atoms": 28, "thickness_A": 13.1, "surface_cell": {"a": 7.05, "b": 8.12, "gamma": 90.0}}}, "values": {"surface_energy_J_per_m2": 0.95, "work_function_eV": 2.39, "tensile_surface_stress_averaged_over_directions_N_per_m": -0.2, "outer_atoms_move_out_from_slab_middle_A": {"Y": -0.46}}, "ground_state": {"method": "r²SCAN+rVV10", "program": "dft", "energy_above_hull_meV_per_atom": 0, "magnetic_order": "none"}, "notes_on_the_results": {"notes": ["The remaining notes are on the crystal's structure and ground state.", "Learned potentials relaxed some other structures of this formula and put them higher, and DFT didn't calculate them, so one may still be lower."]}, "run_times": {"this_property": ["The learned potential PET-OMat, first guess at the structure, which DFT may not use (7 atoms): 9 s on 4 vCPUs (Intel Xeon).", "The learned potential PET-OMat, screening and relaxations of candidate slabs, 3 runs (at most 112 atoms): from 37 s (1 face) to 2.5 min (16 faces) on 16 vCPUs, summing to 4.0 min.", "r²SCAN+rVV10 relaxation in a fixed cell, 3 runs (cell with vacuum, 4 steps): from 23 s (14 atoms, 81 k-points) to 1.9 min (28 atoms, 36 k-points) on 16 vCPUs (Intel Xeon), summing to 3.3 min.", "r²SCAN+rVV10 single point, 6 runs: from 33 s (7 atoms, 1,120 k-points) to 2.1 min (14 atoms, 560 k-points) on 16 vCPUs (Intel Xeon), summing to 6.2 min.", "Together these used 3.6 vCPU-hours.", "These runs were for 3 cuts of its faces together."]}}